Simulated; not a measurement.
{"formula": "Rh17S15", "space_group": "Pm-3m", "property": "relaxed structure and formation energy", "method": {"name": "r²SCAN", "program": "dft", "known_error": "On compounds other than oxides and halides in our tests, it missed measured formation enthalpies by 0.06 eV per atom and volumes by 1.6% on average. Its competing phases and elements may have used any of our builds. Put on one zero, their energies agreed within 0.13 meV per atom in nine of ten, but about one magnetic run in fifty ended in another state."}, "notes": ["A learned potential took the relaxation's first steps, and DFT finished it. No distortion of lower symmetry was looked for, except any that an order of spins or orbitals brings, so the crystal may be unstable against one.", "The hull is built from a list of measured and predicted phases of these elements, in the same method. Most of those were relaxed by a learned potential and then loosely by DFT, which in a few left the potential's cell as it was.", "In our tests the cohesive energies of 22 transition metals missed by 0.4 eV per atom on average, and a compound carries its elements' errors in proportion.", "The states at the Fermi level are averaged over about 0.1 eV.", "A label such as Rh1 counts that element's sites, in the structure's order.", "The formation energy is relative to fcc Rh and orthorhombic S₈.", "Our list of phases has no other structure of this formula, so none was compared."], "structure": {"cell": {"a": 9.944}, "sites": [["Rh", "1a", 0, 0, 0], ["Rh", "3c", 0, 0.5, 0.5], ["Rh", "6f", 0.2602, 0.5, 0.5], ["Rh", "24m", 0.1432, 0.1432, 0.3573], ["S", "6e", 0.237, 0, 0], ["S", "12i", 0, 0.3302, 0.3302], ["S", "12j", 0.5, 0.2704, 0.2704]], "relaxed_in": "r²SCAN", "before_relaxation": {"source": "a calculated one from the Materials Project", "space_group": "Pm-3m", "cell": {"a": 9.946}, "sites": [["Rh", "1a", 0, 0, 0], ["Rh", "3c", 0, 0.5, 0.5], ["Rh", "6f", 0.2605, 0.5, 0.5], ["Rh", "24m", 0.143, 0.143, 0.3576], ["S", "6e", 0.2372, 0, 0], ["S", "12i", 0, 0.3301, 0.3301], ["S", "12j", 0.5, 0.2705, 0.2705]]}}, "values": {"formation_energy_eV_per_atom": -0.553, "energy_above_hull_meV_per_atom": 0, "cohesive_energy_eV_per_atom": 4.83, "band_gap_eV": 0.0, "states_at_fermi_level_per_eV_per_atom": 0.44, "unenhanced_sommerfeld_coefficient_mJ_per_K2_per_mol_of_atoms": 1.05, "density_g_per_cm3": 7.53, "volume_Å3_per_atom": 15.37, "magnetic_order": "none", "dimensions_of_bonding": 3, "is_polar": false, "nearest_neighbours_Å": {"Rh–S": 2.28}, "neighbours": {"Rh1": "6 S at 2.36 Å [RhS₆ octahedron]", "Rh2": "4 S at 2.39 Å and 2 Rh at 2.59 Å", "Rh3": "4 S at 2.29 Å and 1 Rh at 2.59 Å [RhS₄, flat, with angles of 90 and 175°]", "Rh4": "4 S (1 at 2.28, 1 at 2.34 and 2 at 2.36 Å) and 5 Rh (1 at 2.84, 2 at 2.85 and 2 at 3.01 Å)", "S1 and S2": "5 Rh at 2.34 to 2.39 Å", "S3": "4 Rh (2 at 2.28 and 2 at 2.29 Å)"}, "lowest_mixture_of_other_formulas": [{"formula": "Rh3S4", "space_group": "C2/m", "share_of_atoms": 0.82, "formation_energy_eV_per_atom": -0.619, "structure_is_from": "the Materials Project"}, {"formula": "Rh", "share_of_atoms": 0.18}], "energy_above_that_mixture_meV_per_atom": -45}, "measured": ["The measured Debye temperature is 456 K, from the low-temperature heat capacity, on a single crystal (Naren et al., arXiv:1011.4809, 2010).", "The measured resistivity is 130 ± 20 μΩ cm, at room temperature, by four-probe measurement, on single crystals (Kim et al., arXiv:2306.00261, 2023).", "The measured superconducting critical temperature is 5.36 K, by heat capacity, on a single crystal (Naren et al., arXiv:1011.4809, 2010).", "The measured Sommerfeld coefficient is 108.41 mJ/K² per mole of formula units, at low temperatures, by heat capacity, on a single crystal (Naren et al., arXiv:1011.4809, 2010).", "Measured: Sommerfeld coefficient 3.44 mJ/(K²·mol of atoms) (miassite, single crystal, heat capacity).", "Measured: Sommerfeld coefficient 3.438 mJ/(K²·mol of atoms).", "Measured: Sommerfeld coefficient 3.39 mJ/(K² mol of atoms) (at low temperatures, by heat capacity, on a single crystal).", "Measured: band gap 0 eV (a metal, no gap)."], "notes_on_the_results": {"notes": ["Through its 4 to 6 S, each Rh shares edges with 0 to 2 Rh, and corners with 11 to 24 Rh (Rh–S–Rh 77 to 123°).", "The relaxed crystal is itself among the listed phases, one from the Materials Project, and the Materials Project or the COD lists a sample in its space group.", "No lower state came from starting with parallel or opposed spins."]}, "run_times": {"relaxation_and_ground_state": ["The learned potential PET-MAD, first guess at the structure, which DFT may not use (64 atoms): 10 s on 4 vCPUs (Intel Xeon).", "r²SCAN single point, 3 runs (64 atoms): from 51 s (3×3×3 k-mesh, spin-polarised) to 3.6 min (32 k-points, spin-polarised, light settings) on 4 vCPUs, summing to 5.4 min.", "r²SCAN single point, 2 runs (spin-polarised, light settings): 4 s (64 atoms, 32 k-points) and 9 s (128 atoms, 16 k-points) on one H100 GPU.", "r²SCAN single point, 8 runs (64 atoms): from 25 s to 99 s (both of those: 32 k-points, spin-polarised, light settings) on 16 vCPUs, summing to 7.1 min.", "r²SCAN relaxation (64 atoms, 54 k-points, 7 steps): 4.6 min on 4 vCPUs (Intel Xeon Platinum 8259CL).", "r²SCAN single point with band energies (64 atoms, 54 k-points, bands at 19 k-points): 92 s on 16 vCPUs (AMD EPYC).", "Together these used 3.0 vCPU-hours and 13 s of an H100."]}}